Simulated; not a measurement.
{"formula": "HgCd2Te3", "space_group": "Cmc2_1", "property": "dielectric response", "method": {"name": "r²SCAN perturbation theory for the field, and r²SCAN+rVV10 finite displacements for the vibrations, at 0 K", "program": "dft", "known_error": "In our tests against measurements, in r²SCAN, electronic permittivities of main-group and closed-shell compounds were typically 4% too high (65 crystals), and static ones under 20 were 4% off (85, mostly measured at room temperature)."}, "notes": ["In our tests on crystals that have gaps under 1.5 eV and no Pb or Bi, the electronic permittivity was up to 40% off.", "The indices and the reflectance, at normal incidence, hold well below the gap and above the vibrations, and the polarisability is by Clausius and Mossotti's relation. A single permittivity is a mean over directions, and the single index and the reflectance follow from the mean electronic permittivity. The principal indices are listed lowest first, and the birefringence is their spread.", "Tensors have x along a and y in the plane of a and b, and a Born tensor is that of the atom at its site's listed position, with a row for each direction of the field. An element's sites are numbered in the structure's order.", "The listed frequencies are harmonic, at Γ and transverse, with each degenerate set given once. Stability away from Γ wasn't calculated.", "The static permittivity is for a cell that keeps its shape, so it leaves out any part from a piezoelectric strain.", "The remaining notes are on the crystal's structure and ground state.", "The ground state's two gaps alone don't show whether spin–orbit coupling has inverted the bands.", "Without spin–orbit coupling, a narrow gap in r²SCAN+rVV10 of a compound of Sb, Te, Hg or Tl can be too wide as well as too narrow.", "With spin–orbit coupling a gap in r²SCAN+rVV10 is usually too narrow, unless the bands are inverted, so it needn't be nearer the real one than the gap without."], "caution": "Some of these results are doubtful; see the notes after them.", "values": {"static_permittivity": 12.9, "electronic_permittivity": 8.72, "ionic_permittivity": 4.16, "refractive_index": 2.95, "principal_refractive_indices": [2.944, 2.95, 2.966], "birefringence": 0.021, "reflectance_below_the_gap": 0.244, "electronic_polarisability_Å3_per_formula_unit": 35.8, "static_permittivity_tensor": [[12.7, 0, 0], [0, 12.5, 0], [0, 0, 13.5]], "electronic_permittivity_tensor": [[8.67, 0, 0], [0, 8.7, 0], [0, 0, 8.8]], "born_charges_e": [{"site": "Hg", "mean": 2.67, "tensor": [[2.6, 0, 0], [0, 2.59, -0.12], [0, 0.15, 2.81]]}, {"site": "Cd", "mean": 2.21, "tensor": [[2.17, -0.14, -0.11], [0.13, 2.18, -0.07], [0.13, 0.08, 2.28]]}, {"site": "Te1", "mean": -2.37, "tensor": [[-2.29, 0, 0], [0, -2.33, 0.04], [0, 0, -2.51]]}, {"site": "Te2", "mean": -2.36, "tensor": [[-2.33, 0.01, 0.06], [-0.05, -2.31, 0.03], [0.02, 0, -2.43]]}], "infrared_active_frequencies_cm-1": [20, 32, 32, 34, 38, 40, 44, 91, 94, 97, 102, 122, 123, 123, 125, 133, 136, 137, 139, 147, 147, 150, 150, 154, 154], "permittivity_that_each_adds": [0.02, 0.07, 0.24, 0.25, 0.04, 0.08, 0.0, 0.04, 0.03, 0.05, 0.02, 0.31, 0.32, 0.05, 0.84, 0.44, 0.64, 0.06, 0.17, 0.28, 0.02, 0.11, 0.02, 0.0, 0.07], "other_optical_frequencies_cm-1": [21, 40, 44, 97, 122, 136, 149, 151], "highest_polar_longitudinal_frequency_cm-1": 161}, "structure": {"cell": {"a": 13.802, "b": 7.971, "c": 7.563}, "sites": [["Hg", "4a", 0, 0.1668, 0], ["Cd", "8b", 0.1669, 0.3333, 0.4988], ["Te", "4a", 0, 0.167, 0.374], ["Te", "8b", 0.1669, 0.3338, 0.8723]], "relaxed_in": "r²SCAN+rVV10", "starting_structure": "a calculated one from the Open Quantum Materials Database"}, "ground_state": {"method": "r²SCAN+rVV10", "program": "dft", "energy_above_hull_meV_per_atom": 8, "magnetic_order": "none"}, "notes_on_the_results": {"notes": ["The least direct gap is only 0.66 eV in r²SCAN+rVV10, whose gaps are usually too narrow, so the electronic permittivity and the figures that grow with it may be too large. In our tests r²SCAN's ε∞ was 7% above measurement in GaAs, but 29% in Cu₂O, whose band edge has d states.", "Of the 4.16 that the ions add to the mean permittivity, 0.84 comes from the vibration at 125 cm⁻¹ (kinetic energy 65% Te, 19% Hg and 15% Cd), 0.64 from that at 136 cm⁻¹ (50% Cd and 49% Te) and 0.44 from that at 133 cm⁻¹ (62% Te and 31% Cd). The lowest vibration that adds 0.1 or more is at 32 cm⁻¹ (40% Hg, 31% Cd and 30% Te), and adds 0.24. The polar vibrations' mean frequency, weighted by what each adds and taken over inverse squares, is 74 cm⁻¹. That leaves out those under 32 cm⁻¹, which together add only 0.09.", "The lowest optical vibration's kinetic energy is 52% Hg, 32% Te and 16% Cd, and the highest one's 68% Te and 31% Cd.", "The lowest vibration at Γ, at 20 cm⁻¹, is too near zero to tell whether the crystal would distort.", "Spin–orbit coupling may invert the bands, and these values, which leave it out, could then be far off."]}, "run_times": {"this_property": ["r²SCAN+rVV10 finite-difference Γ-point phonons with their ground state (12 atoms, 90 k-points): 3.3 min on 16 vCPUs (AMD EPYC).", "r²SCAN DFPT permittivity and Born charges with their ground state (12 atoms, 90 k-points, further k-points of its own for the field's response): 2.2 min on 16 vCPUs (AMD EPYC).", "Together these used 87 vCPU-minutes."]}}